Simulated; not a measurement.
{"formula": "Cs2KCrH6", "space_group": "Fm-3m", "property": "relaxed structure and formation energy", "method": {"name": "r²SCAN", "program": "dft", "known_error": "On compounds other than oxides and halides in our tests, it missed measured formation enthalpies by 0.06 eV per atom and volumes by 1.6% on average. Its competing phases and elements may have used any of our builds. Put on one zero, their energies agreed within 0.13 meV per atom in nine of ten, but about one magnetic run in fifty ended in another state."}, "notes": ["A learned potential took the relaxation's first steps, and DFT finished it. No distortion of lower symmetry was looked for, except any that an order of spins or orbitals brings, so the crystal may be unstable against one.", "The hull is built from a list of measured and predicted phases of these elements, in the same method. Most of those were relaxed by a learned potential and then loosely by DFT, which in a few left the potential's cell as it was.", "In our tests the cohesive energies of 22 transition metals missed by 0.4 eV per atom on average, and a compound carries its elements' errors in proportion.", "The formation energy leaves out zero-point energy, which matters with so much hydrogen.", "The formation energy is relative to bcc Cs, bcc K, antiferromagnetic bcc Cr and H₂ molecules.", "Our list of phases has no other structure of this formula, so none was compared.", "Its gap is called direct or indirect in the zone of the magnetic cell, which is twice as large as the crystal's primitive cell and folds its bands.", "r²SCAN can choose the wrong magnetic order, or give one to a crystal that really has none."], "caution": "Some of these results are doubtful; see the notes after them.", "structure": {"cell": {"a": 8.924}, "sites": [["Cs", "8c", 0.25, 0.25, 0.25], ["K", "4a", 0, 0, 0], ["Cr", "4b", 0.5, 0.5, 0.5], ["H", "24e", 0.3023, 0, 0]], "relaxed_in": "r²SCAN", "before_relaxation": {"source": "a calculated one from the Alexandria database", "space_group": "Fm-3m", "cell": {"a": 8.923}, "sites": [["Cs", "8c", 0.25, 0.25, 0.25], ["K", "4a", 0, 0, 0], ["Cr", "4b", 0.5, 0.5, 0.5], ["H", "24e", 0.3022, 0, 0]]}}, "values": {"formation_energy_eV_per_atom": -0.303, "energy_above_hull_meV_per_atom": 0, "cohesive_energy_eV_per_atom": 2.27, "band_gap_eV": 3.33, "gap_is_direct": false, "least_direct_gap_eV": 3.36, "density_g_per_cm3": 3.39, "volume_Å3_per_atom": 17.77, "magnetic_order": "antiferromagnetic", "kind_of_order_is_decided_in_this_method": true, "net_moment_μB_per_formula_unit": 0.0, "dimensions_of_bonding": 3, "is_polar": false, "nearest_neighbours_Å": {"Cr–H": 1.76, "K–H": 2.7, "Cs–H": 3.19}, "neighbours": {"Cs": "12 H at 3.19 Å [distorted CsH₁₂ cuboctahedron]", "K": "6 H at 2.70 Å [KH₆ octahedron]", "Cr": "6 H at 1.76 Å [CrH₆ octahedron]", "H": "1 Cr at 1.76 Å, 1 K at 2.70 Å and 4 Cs at 3.19 Å"}, "shortest_distances_of_other_pairs_Å": {"Cs–K": 3.86, "Cs–Cr": 3.86}, "lowest_mixture_of_other_formulas": [{"formula": "Cs3CrH6", "space_group": "Fm-3m", "share_of_atoms": 0.667, "formation_energy_eV_per_atom": -0.284, "structure_is_from": "Alexandria"}, {"formula": "K3CrH6", "space_group": "Fm-3m", "share_of_atoms": 0.333, "formation_energy_eV_per_atom": -0.296, "structure_is_from": "Alexandria"}], "energy_above_that_mixture_meV_per_atom": -15}, "notes_on_the_results": {"notes": ["The lowest orders that were compared lie within 1 meV per magnetic atom of each other, so in this method the crystal would order only below about 10 K, if at all, unless other pairs of spins couple more strongly.", "The relaxed crystal is itself among the listed phases, one from Alexandria.", "Without a U, the gap in r²SCAN of a compound with moments on an open d shell can be several times too narrow."]}, "run_times": {"relaxation_and_ground_state": ["The learned potential PET-OMat, first guess at the structure, which DFT may not use (10 atoms): 7 s on 4 vCPUs (Intel Xeon).", "r²SCAN single point, 6 runs: from 4 s (10 atoms, 4×4×4 k-mesh, spin-polarised, light settings) to 8 s (20 atoms, 32 k-points, spin-polarised, light settings) on 4 vCPUs, summing to 39 s.", "r²SCAN single point (20 atoms, 108 k-points, spin-polarised): 4 s on 16 vCPUs (AMD EPYC).", "r²SCAN relaxation (10 atoms, 4×4×4 k-mesh, spin-polarised, 4 steps): 6 s on 4 vCPUs (AMD EPYC).", "r²SCAN single point with band energies, 2 runs (20 atoms, 108 k-points, spin-polarised): 6 s (bands at 40 k-points) and 9 s (bands at 20 k-points) on 16 vCPUs.", "Together these used 8.5 vCPU-minutes."]}}